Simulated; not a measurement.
{"step": "Al(CH3CH(CH3)O)(N(CH3)2)* → Al(CH3CH(CH3)O)* + N(CH3)2*", "face": "γ-TiAl(110)", "about": "Part of a network of reactions for the thermal atomic layer deposition of TiAl on itself. The slab was cut from the crystal at rev-vdW-DF2's lattice (a = 2.808, c = 4.064 Å), and is 8.4 Å thick, with its lowest 57% of atoms held and Al outermost. Its indices are those of the usual four-atom cell, whose a is √2 times that one. In rev-vdW-DF2 it had the lowest surface energy, by only 1 to 3%, of 8 endings of 5 low-index faces that aren't polar, each in its smallest cell, at chemical potentials midway between those of the film's equilibria with its two neighbouring solids. In rev-vdW-DF2's tests of this slab with Cl, CO and an adatom, a finer k-mesh than the energies' moved an energy of adsorption by up to 0.02 eV (1.3%), a wider cell (where the site was the same) by 0.02 eV (1.4%), and more held layers by 0.09 eV (6.0%), where the percentages are of those energies' mean size. The film is taken to be this form of the crystal, though it may grow in another, or be amorphous. The clean slab has no moment in rev-vdW-DF2, but r²SCAN+rVV10 has a magnetic state that is 5 meV an atom lower, which isn't used.", "method": "Plane-wave PAW DFT in our DFT code. rev-vdW-DF2 made the structures and vibrations, from starts that learned potentials proposed, and r²SCAN+rVV10, optB88-vdW and RPBE are single points on those structures. optB88-vdW is close kin to rev-vdW-DF2, so their agreement shows little, and RPBE has no dispersion, so it binds large fragments too weakly. A star marks what is adsorbed. Each fragment is alone in its cell on a clean face, where a film that grows is crowded and rough. Energies are electronic, with no zero-point energy unless they say so. The slab is Al48Ti36, with its lowest 48 atoms held, in a cell of 1.37 nm² by 27.5 Å, with a dipole correction. Its k-mesh is 2×2 shifted for structures and 3×3 for energies, which are extrapolated from a Gaussian smearing of 0.2 eV. Each energy had a search for lower electronic states. rev-vdW-DF2's also tested for a magnet, and the other methods have spin only where it found one. Wavenumbers are with the slab held still, so by the reduced mass the stretch of a bond to one of its atoms is too low, by up to about half where that atom is much the lighter. Reactants and products are each at their lowest found, and apart, from runs that aren't among those timed here. Atoms count as bonded within 1.22 times the sum of their covalent radii plus 0.1 Å, and hollows of different stacking aren't told apart.", "search": "The learned potential PET-MAD began 18 scans and 40 guesses with the bonds half made, and refined the lowest, which it also tried at 24 other places. Another learned potential climbed from 32 copies of the lowest tops. DFT tried 4 of the lowest paths, and a lower one may exist. Moves between sites and conformers are taken to be faster than the step. One calculator jumped between all these structures, which is the likely cause of any warning on its trajectory's energy.", "known_errors": ["Against 15 barriers of small molecules on Ru, Rh, Ir and NiAl, derived from measurements (three are those of functionals that match molecular beams, one of them RPBE), the mean absolute error was 0.41 eV (46% of the mean size) in rev-vdW-DF2, 0.50 (55%) in r²SCAN+rVV10, 0.35 (39%) in optB88-vdW and 0.16 (18%) in RPBE. On average rev-vdW-DF2 put the 7 from the gas 0.56 eV (77%) too low, the 5 splittings on the surface 0.29 eV (31%) too low and the 3 recombinations 0.28 eV (22%) too high. In rev-vdW-DF2, 29 differences between them of over 0.2 eV (0.87 on average) were 58% off, and 86% had the right sign. So rev-vdW-DF2 missed our pass mark (0.2 eV and 25%, with differences under 50% off and 85% right in sign). RPBE met it. Trends between faces are barely tested. No measured case had a halogen, a precursor or a large ligand, or was on Mo or a silicide.", "In all 26 whole reactions that were checked against tabulated enthalpies (of metal halides, carbonyls and RuO₄), all four methods put the way from the gaseous precursor to the film too far uphill, by a mean 1.6 to 1.9 eV a molecule (47% to 57% of the mean size). Their spread doesn't show this error, and how it's shared among the steps is unknown.", "A random 162 steps were searched again on PET-MAD alone, about three times as hard and from another seed. In rev-vdW-DF2 its top was over 0.1 eV lower (about 14% of a typical barrier) in 24, and that much higher in 11. Only 10 of the lower ones were converged saddles that lead to the products, and those were at most 0.5 eV lower.", "As a test of the program alone, VASP made r²SCAN+rVV10 single points on the same structures for 1099 steps of smaller fragments without spin. Its barriers differed from our DFT code's by a mean 0.004 eV (0.6% of their mean size), and by at most 0.03."], "outcome": "The top is a saddle that was converged on DFT's forces, with a negative curvature along its mode. DFT relaxations from its two sides gave the structures before and after it. Those could stop at 0.05 eV/Å, so either may be a shelf and no true minimum.", "top_above_the_reactants_eV": {"rev-vdW-DF2": 1.08, "r²SCAN+rVV10": 1.19, "optB88-vdW": 1.08, "RPBE": 0.84, "range": "0.35 eV, 33% of their mean size (0.11 eV without RPBE)"}, "reaction_energy_eV": {"rev-vdW-DF2": 0.58, "r²SCAN+rVV10": 0.64, "optB88-vdW": 0.6, "RPBE": 0.44, "range": "0.20 eV, 35% of their mean size (0.06 eV without RPBE)", "signs": "agree"}, "rates": {"about": "By transition-state theory, at kT/h over the highest in free energy of the top and the two sides, with no tunnelling, diffusion or count of equivalent paths. Where two fragments meet, a constant is per site, and is to be multiplied by both coverages. The adsorbate's atoms vibrate harmonically on a rigid slab, with imaginary modes and those under 50 cm⁻¹ raised to that, which understates the entropy of what is loosely bound.", "°C": [200, 300, 400], "forward": {"rev-vdW-DF2_zero_point_change_to_the_top_eV": -0.05, "rev-vdW-DF2_prefactor_over_the_top_at_300_°C_per_s": "8.0e+13", "log10_rate_constant_per_s": {"rev-vdW-DF2": [2.8, 4.8, 6.2], "r²SCAN+rVV10": [1.7, 3.9, 5.4], "optB88-vdW": [2.9, 4.8, 6.2], "RPBE": [5.4, 6.9, 8.0], "range": [3.7, 3.0, 2.6], "range_without_RPBE": [1.2, 0.9, 0.8]}}, "backward": {"rev-vdW-DF2_zero_point_change_to_the_top_eV": -0.03, "rev-vdW-DF2_prefactor_over_the_top_at_300_°C_per_s": "1.1e+13", "log10_rate_constant_per_s": {"rev-vdW-DF2": [8.0, 8.9, 9.5], "r²SCAN+rVV10": [7.5, 8.5, 9.2], "optB88-vdW": [8.3, 9.1, 9.7], "RPBE": [9.1, 9.8, 10.3], "range": [1.6, 1.3, 1.1], "range_without_RPBE": [0.8, 0.6, 0.5]}}}, "in_rev-vdW-DF2": {"apart": {"Al(CH3CH(CH3)O)(N(CH3)2)*": "Al to 4 Al and 1 Ti; O to 1 Al; N to 1 Al", "Al(CH3CH(CH3)O)*": "Al to 4 Al and 1 Ti", "N(CH3)2*": "N to 2 Al"}, "along_the_path": {"before": {"eV_against_the_top_on_the_structures_mesh": -0.92, "parting_Al1–N17_Å": 1.97, "bonded": "Al to 4 Al and 1 Ti; N to 1 Al"}, "top": {"eV_against_the_top_on_the_structures_mesh": 0.0, "parting_Al1–N17_Å": 3.28, "bonded": "Al to 4 Al and 1 Ti; N to 1 Al"}, "after": {"eV_against_the_top_on_the_structures_mesh": -0.53, "parting_Al1–N17_Å": 3.92, "bonded": "Al to 4 Al and 2 Ti; N to 2 Al"}}, "at_the_top": {"bonds_to_the_slab_Å": {"Al1–Ti(s)": [2.55], "Al1–Al(s)": [2.73, 2.73, 2.94, 3.0], "N17–Al(s)": [1.87]}, "own_bonds_Å": {"C2–C6": 1.52, "C6–C8": 1.52, "Al1–O12": 1.71, "C6–O12": 1.43, "C13–N17": 1.46, "N17–C18": 1.45}, "bader_charge_e": -0.97, "bader_charges_e": {"Al1": 0.63, "C2": 0.02, "C6": 0.53, "C8": 0.03, "O12": -1.36, "C13": 0.32, "N17": -1.36, "C18": 0.33}, "work_function_eV": {"clean": 4.29, "with_it": 4.09}, "d_band_centre_of_the_bonded_atoms_when_clean_eV": 1.13, "largest_move_of_a_slab_atom_Å": 0.23, "wavenumbers_cm-1": "83i 25 38 44 56 70 96 112 130 148 170 215 216 230 232 261 270 287 348 414 452 489 681 854 898 914 933 1006 1036 1063 1104 1108 1118 1134 1151 1222 1314 1325 1343 1359 1381 1403 1413 1424 1426 1430 1432 1439 1452 1453 2815 2855 2860 2894 2909 2931 2941 2973 2974 2999 3005 3012 3016", "structure_Å": "Al1 0.00 0.00 1.21; C2 -0.35 -2.30 4.02; H3 0.62 -2.19 4.53; H4 -1.02 -2.89 4.66; H5 -0.18 -2.86 3.09; C6 -0.95 -0.93 3.73; H7 -1.91 -1.07 3.19; C8 -1.22 -0.12 4.99; H9 -1.92 -0.65 5.65; H10 -1.65 0.86 4.74; H11 -0.28 0.04 5.54; O12 -0.05 -0.18 2.91; C13 1.01 2.94 2.73; H14 0.69 2.26 3.54; H15 0.15 3.12 2.07; H16 1.28 3.91 3.19; N17 2.13 2.38 1.98; C18 3.27 2.15 2.86; H19 3.01 1.44 3.67; H20 4.11 1.73 2.29; H21 3.61 3.09 3.33; Ti(s) 0.07 0.39 -1.31; Al(s) 2.20 -1.06 -0.03; Al(s) -2.21 -1.03 -0.03; Al(s) 2.12 1.78 0.21; Al(s) -2.10 1.76 -0.02"}}, "run_times": ["a search for a fragment's poses with the learned potential PET-MAD (105 atoms): 819 s on 16 vCPUs (Intel Xeon).", "a search for a step's saddles with the learned potential PET-MAD (105 atoms): 1,982 s on 16 vCPUs (AMD EPYC).", "rev-vdW-DF2 search for a saddle and its ends in our DFT code, with the learned potential PET-MAD choosing the steps, 2 runs (105 atoms): 402 to 1,057 s each on 16 vCPUs (AMD EPYC).", "rev-vdW-DF2 relaxation of a slab in our DFT code (84 atoms): 24 s on 16 vCPUs (AMD EPYC).", "rev-vdW-DF2 single point on a slab in our DFT code, with a search for lower electronic states, 3 runs (84 to 105 atoms): 22 to 404 s each on 16 vCPUs (AMD EPYC, Intel Xeon).", "r²SCAN+rVV10 single point on a slab in our DFT code, with a search for lower electronic states, 2 runs (84 to 105 atoms): 122 to 162 s each on 16 vCPUs (AMD EPYC).", "optB88-vdW single point on a slab in our DFT code, with a search for lower electronic states, 2 runs (84 to 105 atoms): 37 to 113 s each on 16 vCPUs (AMD EPYC).", "RPBE single point on a slab in our DFT code, with a search for lower electronic states, 2 runs (84 to 105 atoms): 27 to 62 s each on 16 vCPUs (AMD EPYC, Intel Xeon).", "searches for saddles and their ends with a learned potential, and not DFT (105 atoms): 57 s on one shared H100.", "rev-vdW-DF2 force constants of an adsorbate by finite differences in our DFT code, 4 runs (105 atoms): 466 to 675 s each on 16 vCPUs (AMD EPYC)."]}